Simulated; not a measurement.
{"formula": "BaPdCl6", "space_group": "C2/c", "property": "refractive index and optical absorption", "method": {"name": "r²SCAN+rVV10 by independent particles, moved to HSE06's gap, without excitons, local fields, phonons or spin–orbit coupling", "program": "dft", "known_error": "In our tests on 54 crystals with direct gaps over 1.2 eV, it missed the refractive index measured below the gap by 3% on average, while Abbe numbers were about a quarter too high, and absorption near the edge was often only half the measured."}, "notes": ["The onsets share the error of HSE06's gap. We have no test on such crystals, and in our tests on nine compounds of Pd, Pt or Ir without moments, none an oxide, fluoride or chloride, HSE06 missed the measured gap by 0.3 eV on average, either way.", "Coordinates of k are in the reciprocal axes of the conventional cell.", "The remaining notes are on the crystal's structure and ground state.", "In our tests on compounds of Rh, Ir, Pd, Pt or Au with oxygen or a halogen, the gap in r²SCAN+rVV10 was typically 30 to 50% narrower than HSE06's, which may itself be too wide."], "caution": "The crystal's structure or ground state is in some doubt; see the notes after the results.", "structure": {"cell": {"a": 9.54, "b": 8.677, "c": 10.268, "beta": 90.91}, "sites": [["Ba", "4e", 0, 0.5274, 0.25], ["Pd", "4c", 0.25, 0.25, 0], ["Cl", "8f", 0.0162, 0.1958, 0.9501], ["Cl", "8f", 0.1987, 0.4878, 0.5028], ["Cl", "8f", 0.2043, 0.2288, 0.222]], "relaxed_in": "r²SCAN+rVV10", "starting_structure": "a guess, made by putting other elements into another crystal's structure, and relaxing or resizing it with learned potentials"}, "values": {"refractive_index_at_long_wavelengths": 2.19, "electronic_permittivity": 4.78, "refractive_index_at_589_nm": 2.47, "refractive_index_at_589_nm_by_polarisation": {"along c": 2.34, "perpendicular to the bc plane": 2.48, "along b": 2.57}, "birefringence_at_long_wavelengths": 0.084, "birefringence_at_589_nm": 0.232, "abbe_number": null, "onset_of_direct_absorption_at_1_per_μm_eV": 2.49, "onset_above_band_gap_eV": 0.16, "onset_of_direct_absorption_at_10_per_μm_eV": 2.63, "direct_absorption_at_589_nm_per_μm": 0, "efficiency_of_an_ideal_solar_cell_0.5_μm_thick_by_direct_absorption_percent": 11.8}, "ground_state": {"method": "r²SCAN+rVV10", "program": "dft", "energy_above_hull_meV_per_atom": 0, "magnetic_order": "none"}, "notes_on_the_results": {"notes": ["Every transition is moved up by 0.94 eV, which makes the least direct gap 2.46 eV, as in HSE06. The band gap in HSE06 is 2.33 eV, and without phonons nothing is absorbed between the two.", "The transition across r²SCAN+rVV10's least direct gap, at the zone-boundary point k = (1, 0, 0), is forbidden or nearly so: its Kane energy 2|p|²/m is under 0.01 eV. The first transition at that point whose mean Kane energy is 1 eV or more lies 1.80 eV higher.", "Some polarisation reaches 1 per μm at 2.49 eV, and at 2.64 eV all of them do, a spread of 0.15 eV. The first polarisation lies at 13° from a and the last at 20° from c, 84° apart.", "Up to 9 eV, the mean ε₂, smoothed by 0.1 eV, has peaks of 6.7 at 3.4 eV, 3.2 at 4.3 eV and 6.1 at 5.3 eV.", "The mean index rises by 0.5984 from 656 to 486 nm, for an Abbe number of 2.5, which doesn't count, since the crystal absorbs at or near those wavelengths.", "Sunlight (AM1.5G) offers 8.5 mA/cm² above the band gap of 2.33 eV, of which a film 500 nm thick on a mirror, with no reflection at its front, absorbs 6.3 by direct transitions. With only the radiative loss of a perfect absorber with that gap, a film's efficiency would be 11.8%.", "The remaining notes are on the crystal's structure and ground state.", "Learned potentials relaxed some other structures of this formula and put them higher, and DFT didn't calculate them, so one may still be lower."]}, "run_times": {"this_property": ["HSE06 single point with band energies (16 atoms, 45 k-points, bands at 7 k-points): 20 s on 32 vCPUs (AMD EPYC).", "r²SCAN+rVV10 single point with independent-particle optics (16 atoms, 48 k-points, 24-point k-mesh for the optics, 167 bands, k·p interpolation between the k-points): 72 s on 4 vCPUs (Intel Xeon).", "r²SCAN+rVV10 single point with independent-particle optics (16 atoms, 48 k-points, 1 k-point for the optics, 49 empty bands): 46 s on 4 vCPUs (Intel Xeon).", "Together these used 19 vCPU-minutes."]}}